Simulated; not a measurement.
{"formula": "ScNi3C", "space_group": "Pm-3m", "property": "Bader charges", "method": {"name": "r²SCAN, with Bader's analysis of the density", "program": "our DFT code", "known_error": "In our tests on over 100 crystals, our DFT code's and VASP's mean charges of an element differed by 0.01 e in the median, and by about 0.3 e at most, in perchlorates, where our DFT code's match a calculation with all the electrons."}, "notes": ["A Bader charge is not an oxidation state: in a salt it's usually smaller, and in an alloy it also counts how the atoms share the space.", "Our own script averages the atoms' charges, and gives any maximum of the density on a bond between two like atoms of a non-metal or metalloid to those atoms.", "Electrons between the atoms, as in an electride, count as an atom's unless the density has a maximum there."], "structure": {"cell": {"a": 3.841}, "sites": [["Sc", "1a", 0, 0, 0], ["Ni", "3c", 0, 0.5, 0.5], ["C", "1b", 0.5, 0.5, 0.5]], "relaxed_in": "r²SCAN", "starting_structure": "a calculated one from the Alexandria database"}, "values": {"mean_charges_e": {"Sc": 1.62, "Ni": -0.16, "C": -1.14}, "mean_basin_volumes_Å3": {"Sc": 10.1, "Ni": 12.7, "C": 8.6}}, "ground_state": {"method": "r²SCAN", "program": "our DFT code", "energy_above_hull_meV_per_atom": 89, "magnetic_order": "none"}, "run_times": {"this_property": ["Our DFT code, r²SCAN single point with Bader charges (5 atoms, 1,458 k-points): 12 s on 4 vCPUs (AMD EPYC)."]}}